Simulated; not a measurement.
{"step": "Al(CH3)(Cp)* → Al(Cp)* + CH3*", "abbreviations": {"Cp": "cyclopentadienyl, C5H5"}, "face": "Al₃Sc(111)", "about": "Part of a network of reactions for the thermal atomic layer deposition of Al3Sc on itself. The slab was cut from the crystal at rev-vdW-DF2's lattice (a = 4.094 Å), and is 7.3 Å thick, with its lowest 50% of atoms held and Al and Sc outermost. In rev-vdW-DF2 it had the lowest surface energy of 9 endings of 5 low-index faces that aren't polar, each in its smallest cell, at chemical potentials midway between those of the film's equilibria with its two neighbouring solids. In rev-vdW-DF2's tests of this slab with Cl, CO and an adatom, a finer k-mesh than the energies' moved an energy of adsorption by up to 0.03 eV (2.3%), a wider cell (where the site was the same) by 0.04 eV (2.8%), and more held layers by 0.11 eV (7.6%), where the percentages are of those energies' mean size.", "method": "Plane-wave PAW DFT in our DFT code. rev-vdW-DF2 made the structures and vibrations, from starts that learned potentials proposed, and r²SCAN+rVV10, optB88-vdW and RPBE are single points on those structures. optB88-vdW is close kin to rev-vdW-DF2, so their agreement shows little, and RPBE has no dispersion, so it binds large fragments too weakly. A star marks what is adsorbed. Each fragment is alone in its cell on a clean face, where a film that grows is crowded and rough. Energies are electronic, with no zero-point energy unless they say so. The slab is Al48Sc16, with its lowest 32 atoms held, in a cell of 1.16 nm² by 25 Å, with a dipole correction. Its k-mesh is 2×2 shifted for structures and 3×3 shifted for energies, which are extrapolated from a Gaussian smearing of 0.2 eV. Each energy had a search for lower electronic states. rev-vdW-DF2's also tested for a magnet, and the other methods have spin only where it found one. Wavenumbers are with the slab held still, so by the reduced mass the stretch of a bond to one of its atoms is too low, by up to about half where that atom is much the lighter. Reactants and products are each at their lowest found, and apart, from runs that aren't among those timed here. Atoms count as bonded within 1.22 times the sum of their covalent radii plus 0.1 Å, and hollows of different stacking aren't told apart.", "search": "The learned potential PET-MAD began 18 scans and 40 guesses with the bonds half made, and refined the lowest, which it also tried at 24 other places. Another learned potential climbed from 32 copies of the lowest tops. DFT tried 4 of the lowest paths, and a lower one may exist. Moves between sites and conformers are taken to be faster than the step. One calculator jumped between all these structures, which is the likely cause of any warning on its trajectory's energy.", "known_errors": ["Against 15 barriers of small molecules on Ru, Rh, Ir and NiAl, derived from measurements (three are those of functionals that match molecular beams, one of them RPBE), the mean absolute error was 0.41 eV (46% of the mean size) in rev-vdW-DF2, 0.50 (55%) in r²SCAN+rVV10, 0.35 (39%) in optB88-vdW and 0.16 (18%) in RPBE. On average rev-vdW-DF2 put the 7 from the gas 0.56 eV (77%) too low, the 5 splittings on the surface 0.29 eV (31%) too low and the 3 recombinations 0.28 eV (22%) too high. In rev-vdW-DF2, 29 differences between them of over 0.2 eV (0.87 on average) were 58% off, and 86% had the right sign. So rev-vdW-DF2 missed our pass mark (0.2 eV and 25%, with differences under 50% off and 85% right in sign). RPBE met it. Trends between faces are barely tested. No measured case had a halogen, a precursor or a large ligand, or was on Mo or a silicide.", "In all 26 whole reactions that were checked against tabulated enthalpies (of metal halides, carbonyls and RuO₄), all four methods put the way from the gaseous precursor to the film too far uphill, by a mean 1.6 to 1.9 eV a molecule (47% to 57% of the mean size). Their spread doesn't show this error, and how it's shared among the steps is unknown.", "A random 162 steps were searched again on PET-MAD alone, about three times as hard and from another seed. In rev-vdW-DF2 its top was over 0.1 eV lower (about 14% of a typical barrier) in 24, and that much higher in 11. Only 10 of the lower ones were converged saddles that lead to the products, and those were at most 0.5 eV lower.", "As a test of the program alone, VASP made r²SCAN+rVV10 single points on the same structures for 1099 steps of smaller fragments without spin. Its barriers differed from our DFT code's by a mean 0.004 eV (0.6% of their mean size), and by at most 0.03."], "outcome": "The top is a saddle that was converged on DFT's forces, with a negative curvature along its mode. DFT relaxations from its two sides gave the structures before and after it. Those could stop at 0.05 eV/Å, so either may be a shelf and no true minimum.", "top_above_the_reactants_eV": {"rev-vdW-DF2": 0.66, "r²SCAN+rVV10": 0.63, "optB88-vdW": 0.73, "RPBE": 0.61, "range": "0.12 eV, 18% of their mean size (0.10 eV without RPBE)"}, "reaction_energy_eV": {"rev-vdW-DF2": -0.03, "r²SCAN+rVV10": -0.19, "optB88-vdW": 0.04, "RPBE": -0.35, "range": "0.39 eV, 256% of their mean size (0.23 eV without RPBE)", "signs": "differ"}, "rates": {"about": "By transition-state theory, at kT/h over the highest in free energy of the top and the two sides, with no tunnelling, diffusion or count of equivalent paths. Where two fragments meet, a constant is per site, and is to be multiplied by both coverages. The adsorbate's atoms vibrate harmonically on a rigid slab, with imaginary modes and those under 50 cm⁻¹ raised to that, which understates the entropy of what is loosely bound.", "°C": [200, 300, 400], "forward": {"rev-vdW-DF2_zero_point_change_to_the_top_eV": -0.01, "rev-vdW-DF2_prefactor_over_the_top_at_300_°C_per_s": "2.9e+12", "log10_rate_constant_per_s": {"rev-vdW-DF2": [5.5, 6.7, 7.6], "r²SCAN+rVV10": [5.9, 7.0, 7.9], "optB88-vdW": [4.8, 6.2, 7.1], "RPBE": [6.0, 7.2, 8.0], "range": [1.2, 1.0, 0.9], "range_without_RPBE": [1.1, 0.8, 0.8]}}, "backward": {"rev-vdW-DF2_zero_point_change_to_the_top_eV": -0.04, "rev-vdW-DF2_prefactor_over_the_top_at_300_°C_per_s": "2.3e+12", "log10_rate_constant_per_s": {"rev-vdW-DF2": [5.3, 6.6, 7.5], "r²SCAN+rVV10": [4.1, 5.5, 6.6], "optB88-vdW": [5.5, 6.7, 7.6], "RPBE": [2.5, 4.2, 5.5], "range": [3.0, 2.5, 2.1], "range_without_RPBE": [1.4, 1.2, 1.0]}}}, "in_rev-vdW-DF2": {"apart": {"Al(CH3)(Cp)*": "Al to 2 Al and 1 Sc; C to 1 Sc", "Al(Cp)*": "Al to 3 Al", "CH3*": "C to 1 Al and 1 Sc; H to 1 Sc"}, "along_the_path": {"before": {"eV_against_the_top_on_the_structures_mesh": -0.56, "parting_Al1–C2_Å": 2.0, "bonded": "Al to 3 Al; C to 1 Sc"}, "top": {"eV_against_the_top_on_the_structures_mesh": 0.0, "parting_Al1–C2_Å": 2.44, "bonded": "Al to 3 Al and 1 Sc; C to 1 Al"}, "after": {"eV_against_the_top_on_the_structures_mesh": -0.53, "parting_Al1–C2_Å": 4.79, "bonded": "Al to 2 Al and 1 Sc; C to 1 Al and 1 Sc; H to 1 Sc"}}, "at_the_top": {"bonds_to_the_slab_Å": {"Al1–Al(s)": [2.62, 2.64, 2.97], "Al1–Sc(s)": [3.15], "C2–Al(s)": [2.21]}, "own_bonds_Å": {"Al1–C2": 2.44, "Al1–C6": 2.2, "Al1–C8": 2.53, "C6–C8": 1.42, "C8–C10": 1.42, "C10–C12": 1.42, "Al1–C14": 2.24, "C6–C14": 1.45, "C12–C14": 1.41}, "bader_charge_e": -0.8, "bader_charges_e": {"Al1": 0.8, "C2": -0.78, "C6": -0.33, "C8": -0.1, "C10": -0.18, "C12": -0.1, "C14": -0.29}, "work_function_eV": {"clean": 4.43, "with_it": 3.82}, "d_band_centre_of_the_bonded_atoms_when_clean_eV": 1.95, "largest_move_of_a_slab_atom_Å": 0.34, "wavenumbers_cm-1": "153i 49 63 68 106 130 146 166 182 189 235 321 393 535 564 587 619 754 772 793 828 831 859 888 985 1000 1042 1052 1111 1221 1237 1337 1340 1347 1393 1415 1419 2798 2898 2938 3033 3118 3125 3135 3141", "structure_Å": "Al1 0.00 0.00 1.85; C2 -1.63 1.80 2.09; H3 -2.71 1.89 2.30; H4 -1.24 1.37 3.04; H5 -1.21 2.84 2.11; C6 0.08 -0.79 3.90; H7 -0.90 -0.82 4.38; C8 0.77 -1.89 3.34; H9 0.37 -2.89 3.20; C10 2.05 -1.44 2.92; H11 2.83 -2.07 2.47; C12 2.17 -0.07 3.25; H13 3.03 0.57 3.04; C14 0.96 0.36 3.85; H15 0.76 1.34 4.26; Sc(s) 2.12 -1.38 -0.02; Al(s) -0.82 -1.57 -0.11; Al(s) -2.17 1.02 0.10; Al(s) 0.94 1.24 -0.26"}}, "run_times": ["a search for a fragment's poses with the learned potential PET-MAD (79 atoms): 853 s on 16 vCPUs (AMD EPYC).", "a search for a step's saddles with the learned potential PET-MAD (79 atoms): 1,150 s on 16 vCPUs (AMD EPYC).", "rev-vdW-DF2 search for a saddle and its ends in our DFT code, with the learned potential PET-MAD choosing the steps, 2 runs (79 atoms): 579 to 744 s each on 16 vCPUs (AMD EPYC).", "rev-vdW-DF2 relaxation of a slab in our DFT code (64 atoms): 17 s on 16 vCPUs (AMD EPYC).", "rev-vdW-DF2 single point on a slab in our DFT code, with a search for lower electronic states, 3 runs (64 to 79 atoms): 14 to 174 s each on 16 vCPUs (AMD EPYC).", "r²SCAN+rVV10 single point on a slab in our DFT code, with a search for lower electronic states, 2 runs (64 to 79 atoms): 59 to 116 s each on 16 vCPUs (AMD EPYC).", "optB88-vdW single point on a slab in our DFT code, with a search for lower electronic states, 2 runs (64 to 79 atoms): 23 to 47 s each on 16 vCPUs (AMD EPYC).", "RPBE single point on a slab in our DFT code, with a search for lower electronic states, 2 runs (64 to 79 atoms): 12 to 19 s each on 16 vCPUs (AMD EPYC).", "searches for saddles and their ends with a learned potential, and not DFT (79 atoms): 32 s on one shared H100.", "rev-vdW-DF2 force constants of an adsorbate by finite differences in our DFT code, 3 runs (79 atoms): 329 to 356 s each on 16 vCPUs (AMD EPYC, Intel Xeon)."]}